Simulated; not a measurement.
{"material": "amorphous La₇₄Ti₂₆ oxide", "nominal_atomic_percent": {"La": 28.14, "O": 61.98, "Ti": 9.89}, "how_its_cells_were_made": "The learned potential PET-MAD-S 1.6 cooled 6 melts of about 100 atoms (starting temperature 3500 to 4500 K) at 86 to 230 K/ps, with its pressure corrected to DFT's, to 45% of their starting temperature, and then to 300 K in a few ps. VASP, in r²SCAN+rVV10 without spin, then relaxed each glass's atoms and volume at 0 K. Springs kept the hot anions from pairing. So fast a quench leaves more disorder than a real glass has, and the composition may really crystallise or unmix.", "cell": "Number 5 of 6. One cell's values scatter about the glass's.", "atoms_in_the_cell": {"La": 28, "O": 60, "Ti": 9}, "structure": {"method": "A learned potential's quench, last relaxed in r²SCAN+rVV10 by our DFT code.", "cubic_cell_side_angstrom": 11.442, "positions_angstrom": {"La": [[6.73, 9.19, 3.23], [8.9, 5.63, 8.93], [8.3, 2.58, 2.78], [4.76, 7.04, 5.42], [5.32, 5.96, 9.12], [0.76, 1.97, 3.12], [8.91, 11.11, 0.66], [4.96, 0.53, 1.2], [5.85, 11.3, 6.43], [3.1, 9.77, 3.93], [11.39, 8.95, 2.59], [6.48, 9.43, 9.84], [3.13, 3.81, 0.22], [9.45, 11.28, 4.23], [3.09, 4.13, 6.98], [3.29, 0.81, 9.23], [10.55, 3.26, 6.26], [0.34, 7.07, 6.15], [8.42, 8.58, 6.7], [3.03, 8.79, 8.49], [10.63, 2.69, 11.38], [6.81, 5.15, 0.86], [6.9, 2.22, 10.25], [3.85, 8.04, 0.79], [11.09, 8.98, 9.83], [0.24, 10.69, 6.58], [2.33, 5.81, 3.35], [4.84, 3.13, 3.75]], "O": [[0.85, 4.89, 7.24], [9.94, 10.19, 8.19], [10.23, 1.21, 1.8], [7.2, 7.3, 4.91], [7.45, 10.48, 7.97], [10.68, 3.94, 2.0], [1.42, 10.8, 9.69], [10.65, 3.58, 9.03], [8.42, 4.01, 7.1], [4.52, 2.05, 10.65], [4.03, 1.8, 6.87], [8.69, 6.18, 11.26], [4.67, 8.06, 10.0], [11.29, 10.3, 0.39], [9.15, 0.97, 9.89], [3.53, 10.73, 11.2], [1.6, 1.23, 0.65], [7.65, 10.32, 5.19], [9.08, 9.24, 2.21], [10.44, 9.16, 5.32], [2.78, 3.5, 2.5], [10.06, 2.06, 4.32], [9.84, 0.94, 6.81], [1.35, 2.02, 5.91], [6.97, 4.5, 9.92], [6.67, 4.8, 3.4], [1.81, 7.9, 10.54], [7.12, 1.62, 7.92], [6.69, 2.32, 5.19], [0.48, 4.32, 4.35], [2.36, 3.63, 9.17], [8.78, 8.97, 10.83], [6.89, 7.77, 1.1], [5.53, 4.26, 7.26], [4.23, 7.34, 3.1], [5.04, 9.38, 5.24], [11.39, 6.31, 9.53], [2.63, 10.84, 6.43], [7.6, 0.31, 2.63], [7.12, 7.36, 8.48], [6.67, 11.38, 11.22], [0.07, 6.76, 3.48], [5.77, 2.84, 1.68], [10.91, 7.48, 0.66], [4.7, 10.57, 8.43], [3.64, 6.61, 7.51], [8.84, 6.33, 2.56], [8.39, 3.0, 0.48], [3.82, 4.89, 4.91], [3.62, 0.92, 4.08], [2.31, 7.82, 4.98], [9.29, 4.75, 4.61], [4.85, 9.96, 2.26], [0.61, 11.12, 4.03], [2.04, 9.62, 1.71], [0.85, 8.72, 7.68], [9.75, 6.81, 7.15], [4.71, 5.53, 0.0], [0.84, 4.54, 11.1], [2.19, 6.26, 1.11]], "Ti": [[0.67, 4.6, 9.11], [6.89, 3.12, 6.83], [1.65, 10.89, 0.22], [0.82, 6.53, 11.34], [8.88, 0.27, 8.22], [7.94, 5.87, 4.03], [10.63, 5.14, 3.33], [8.72, 7.71, 0.76], [2.84, 1.04, 5.74]]}}, "density": {"method": "The volume that VASP's r²SCAN+rVV10 gave after the learned potential's quench.", "known_error": "It was 4% from the measured density (root mean square) in 45 oxide glasses and dense films.", "g_per_cm3": 5.85}, "thermal_conductivity": {"method": "Calculated by the harmonic theory of Allen and Feldman, in r²SCAN+rVV10 without spin, by our plane-wave PAW DFT code. That relaxed the cell's atoms again at its volume, to 0.003 eV/Å, and found its force constants by perturbation theory, at 500 eV and Γ. They were interpolated to 4×4×4 wavevectors, with the long-ranged forces of the Born charges. A mode's diffusivity sums its couplings to the others by the heat flux, and we gave that sum's delta function a Gaussian's standard deviation of 0.91 meV, which is four spacings of the lower half of the modes. The modes have Bose–Einstein statistics, and the structure is frozen at every temperature. Anharmonicity, the long free paths of sound waves, any electrons' heat and a film's interfaces are left out.", "known_error": "It usually reads low, and it failed its check on films. For about 55 bulk oxide glasses at room temperature, it gave a median 0.8 of the measured value, and 0.65 to 1.1 for eight in ten. About a quarter of those were measured as diffusivities, which we multiplied by our own heat capacities. For 19 oxide and nitride films the median was 0.8 too, but that range was 0.5 to 1.6, and it predicted the changes between one laboratory's films no better than assuming none. In–Zn and In–Ga–Zn oxides read 0.45 to 0.75, and no oxide of Hf or Zr could be checked. Other temperatures are nearly unchecked, and the cold values can be much lower still, as Si₃N₄'s was at 100 K.", "at_300_k_w_per_m_k": 0.756, "along_x_y_and_z_at_300_k_w_per_m_k": [0.786, 0.733, 0.748], "by_temperature_w_per_m_k": {"100 K": 0.422, "150 K": 0.56, "200 K": 0.652, "250 K": 0.714, "300 K": 0.756, "400 K": 0.806, "500 K": 0.832, "600 K": 0.848}}, "dielectric_response": {"method": "Perturbation theory in r²SCAN+rVV10 by our DFT code, on a shifted 2×2×2 mesh, with the ions' part from the harmonic modes at Γ. One soft mode can dominate that part in a cell.", "known_error": "These weren't themselves checked against measurements. In 356 oxide cells both constants were a median 2% above those of a method in VASP, whose static constant erred by about 25% against measured oxides. That one was 1.6 to 1.8 times too high for five of nine films with much La or Zr, and only 0.4 to 0.6 of the four highest measured constants, those of Nb₂O₅, SrTa₂O₆, LaLuO₃ and a bismuth borate.", "electronic_dielectric_constant": 4.39, "static_dielectric_constant": 25.9, "mean_born_charges_e": {"La": 4.15, "O": -2.55, "Ti": 4.06}}, "notes_on_the_results": {"remarks": ["1 of the 6 melts showed Bragg peaks at first, and ended amorphous only when cooled again, faster."]}, "run_times": ["r²SCAN+rVV10 relaxation, perturbation theory with a field and Allen–Feldman sums in our DFT code (97 atoms): 589 s on 16 vCPUs (AMD EPYC)."]}